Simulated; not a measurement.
{"formula": "TiNbVZn", "space_group": "P4mm", "property": "plasma frequency and Fermi velocity", "method": {"name": "r²SCAN", "program": "The DFT code and BoltzTraP2 26.3.1", "known_error": "In our tests on 28 metals, its plasma frequencies missed the measured ones by 13% in the median and were mostly too high, most of all in the magnets Fe and FeSn, at 1.7 and 2.6 times the measured."}, "notes": ["BoltzTraP2 interpolated the bands from 990 irreducible k-points. The sums over the Fermi surface are at 300 K, without spin–orbit coupling. The plasma frequency is Drude's, unscreened. All electrons are taken to have one mean free path λ, which isn't calculated. Correlations that make electrons heavier are left out.", "These are the figures of the magnetic order that is given, and can change much with that order.", "The remaining notes are on the crystal's structure and ground state.", "r²SCAN can give a metal moments that are too large, or that the real one lacks, and can choose the wrong order."], "values": {"plasma_frequency_eV": 3.02, "rms_fermi_velocity_1e5_m_per_s": 2.33, "resistivity_times_mean_free_path_1e-16_ohm_m2": 13.7, "lowest_plasma_frequency_eV": 2.69, "highest_plasma_frequency_eV": 3.17, "resistivity_times_mean_free_path_along_best_axis_1e-16_ohm_m2": 12.1, "resistivity_times_mean_free_path_along_worst_axis_1e-16_ohm_m2": 18.6}, "structure": {"cell": {"a": 3.245, "c": 5.947}, "sites": [["Ti", "1a", 0, 0, 0], ["Nb", "1a", 0, 0, 0.4832], ["V", "1b", 0.5, 0.5, 0.2486], ["Zn", "1b", 0.5, 0.5, 0.7527]], "relaxed_in": "r²SCAN", "starting_structure": "a calculated one from the Alexandria database"}, "ground_state": {"method": "r²SCAN", "program": "dft", "energy_above_hull_meV_per_atom": 90, "magnetic_order": "antiferromagnetic"}, "notes_on_the_results": {"notes": ["The plasma frequency is 3.17 eV in the ab plane and 2.69 along c, with a root mean square of 3.02. On their own k-mesh, these sums have 1.01 states per eV and atom at the Fermi level.", "The resistivity times λ is 12.1 × 10⁻¹⁶ Ω m² in the ab plane and 18.6 along c, with a harmonic mean of 13.7."]}, "run_times": {"this_property": ["r²SCAN single point with band energies, 7 runs (8 atoms, 1,728 k-points, spin-polarised): from 27 s (bands at 153 k-points) to 63 s (bands at 320 k-points) on 16 vCPUs, summing to 5.0 min.", "BoltzTraP2, band interpolation and Boltzmann transport, 4 runs (8 atoms, 14 bands): from 8 s (65 irreducible k-points) to 16 s (990 irreducible k-points) on 4 vCPUs (AMD EPYC), summing to 41 s.", "Together these used 82 vCPU-minutes."]}}